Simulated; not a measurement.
{"material": "monolayer antimonene on Sn(100)", "family": "contacts to monolayer semiconductors", "design": {"channel": "antimonene", "contact": "Sn", "face": null}, "system": "monolayer antimonene on Sn(100)", "channel": "antimonene", "contact": "Sn", "contact_structure": "white tin", "contact_face": "(100)", "method": "One unstrained sheet on a slab of the contact, relaxed in r²SCAN+rVV10 by our DFT code, with 0.1 eV of Gaussian smearing, from a structure that the learned potential PET-MAD had chosen and relaxed. The Fermi level and the electrostatic potential are from r²SCAN+rVV10 single points in our DFT code. The work of separation is from r²SCAN+rVV10 single points on the whole and its two parts, in our DFT code. The free sheet's HSE06 band edges, from our DFT code, with corrections for spin–orbit coupling and the k-mesh from r²SCAN+rVV10 in VASP 6.6.1 (our patched build), are placed by the electrostatic potential at the sheet's innermost atoms. The values are the cells' weighted mean. The sheet can shift the work function even of this contact's underside, so that is taken from a single point on each bare slab, with the contact's atoms left in place, in r²SCAN+rVV10 in our DFT code. The change in the vacuum level is counted from that bare underside too, so it includes any change that the sheet makes by moving the contact's top atoms.", "check_against_measurements": {"summary": "Against published spectra of 18 monolayers on clean conductors (such as those of Bruix et al.), hole barriers were 0.20 eV off (root mean square, and 0.64 at worst), and the change from one channel to another 0.13 eV off, while three monolayer transistors' electron barriers (Xing et al. and Liu et al.) were 0.16 to 0.63 eV under the calculated ones. The change from one contact to another is much less sure: in those spectra it was 0.23 eV off, no better than predicting no change (0.20), and in devices, mostly of thicker flakes that were calculated as one sheet, it was 0.34 eV off against 0.42, a gain that rests on one laboratory's series, with only 5 of 14 large calculated changes measured at half their size or more. One more measured contact gave no result, as its relaxation didn't settle. A later comparison, with one spectrum each of MoSSe, WSSe, PtTe₂, phosphorene, arsenene and PbI₂ (such as that of Sakano et al.), was worse: their hole barriers were 0.38 eV off (0.73 for phosphorene), and a change of channel 0.41 eV, against 0.73 for predicting none. Beyond those, only the dichalcogenides of Mo and W, PtSe₂, InSe and GaSe were compared. The other properties, the metallic compounds and most of the other contacts weren't.", "properties": {"electron barrier": {"bar": "missed, with an error of 0.23 eV in a change of contact in spectra, against 0.20 for predicting no change, though it met the bar in devices and, over all the spectra, for a change of channel", "least_change_taken_as_resolved": "0.45 eV"}, "hole barrier": {"bar": "missed, with an error of 0.23 eV in a change of contact in spectra, against 0.20 for predicting no change, though it met the bar in devices and, over all the spectra, for a change of channel", "least_change_taken_as_resolved": "0.45 eV"}}, "failed": {"a barrier's change between two contacts, against spectra": "an error in a change of 0.23 eV, against a bar of 0.40 and 0.20 for predicting no change, though it beat that against devices"}}, "limits": "This is an ideal, clean and static contact to an undoped sheet, unlike a metal that is evaporated straight onto one. The free sheet's edges are moved rigidly, which leaves out the contact's screening of the gap and the mixing of their states. Barriers read from transistors can be far lower. Only pure Fe, Co and Ni have spin, and no charge density wave is looked for, though a contact's free top layer can relax into one. A thin slab's work function and the change in its vacuum level swing with its thickness, and the sheet can settle differently on each slab. Here the two slabs' changes are 0.29 eV apart (7.0% of the work function).", "definitions": "The electron barrier is the sheet's conduction edge less the Fermi level, and the hole barrier the Fermi level less its valence edge. The spacing is between the two facing planes of atoms. The work of separation parts the two without letting either relax.", "free_sheet": {"structure": "buckled honeycomb", "lattice_A": [4.071, 4.071], "ionisation_energy_eV": 4.9, "electron_affinity_eV": 3.431}, "values": {"electron_barrier_eV": 0.72, "hole_barrier_eV": 0.75, "work_function_of_slab_underside_eV": 4.183, "vacuum_level_change_on_adding_sheet_eV": 0.005, "rigid_work_of_separation_J_per_m2": 0.452, "spacing_between_outer_planes_A": 3.086}, "cells": [{"contact_thickness": "4 planes", "contact_strains": [0.0121, -0.0262], "area_A2": 200.9, "weight": 0.5, "values": {"electron_barrier_eV": 0.801, "hole_barrier_eV": 0.668, "work_function_of_slab_underside_eV": 4.113, "vacuum_level_change_on_adding_sheet_eV": 0.151, "rigid_work_of_separation_J_per_m2": 0.442, "spacing_between_outer_planes_A": 3.19}, "largest_force_eV_per_A": 0.02, "structure_from_learned_potential": {"cell_A": [[-12.212, 7.051, 0.0], [-4.071, -14.101, 0.0], [0.0, 0.0, 27.624]], "symbols": ["Sb", "Sb", "Sb", "Sb", "Sb", "Sb", "Sb", "Sb", "Sb", "Sb", "Sb", "Sb", "Sb", "Sb", "Sb", "Sb", "Sb", "Sb", "Sb", "Sb", "Sb", "Sb", "Sb", "Sb", "Sb", "Sb", "Sb", "Sb", "Sn", "Sn", "Sn", "Sn", "Sn", "Sn", "Sn", "Sn", "Sn", "Sn", "Sn", "Sn", "Sn", "Sn", "Sn", "Sn", "Sn", "Sn", "Sn", "Sn", "Sn", "Sn", "Sn", "Sn", "Sn", "Sn", "Sn", "Sn", "Sn", "Sn", "Sn", "Sn", "Sn", "Sn", "Sn", "Sn", "Sn", "Sn", "Sn", "Sn", "Sn", "Sn", "Sn", "Sn", "Sn", "Sn", "Sn", "Sn", "Sn", "Sn", "Sn", "Sn", "Sn", "Sn", "Sn", "Sn", "Sn", "Sn", "Sn", "Sn", "Sn", "Sn", "Sn", "Sn", "Sn", "Sn", "Sn", "Sn", "Sn", "Sn", "Sn", "Sn", "Sn", "Sn", "Sn", "Sn", "Sn", "Sn", "Sn", "Sn", "Sn", "Sn", "Sn", "Sn", "Sn", "Sn", "Sn", "Sn"], "positions_A": [[-25.02, -8.565, 18.883], [-22.928, -7.433, 20.506], [-27.004, -5.029, 18.851], [-24.981, -3.88, 20.563], [-18.876, -12.099, 18.966], [-16.795, -10.919, 20.563], [-20.894, -8.59, 18.825], [-18.859, -7.457, 20.529], [-22.926, -5.036, 18.916], [-20.901, -3.881, 20.598], [-24.981, -1.532, 18.911], [-22.978, -0.339, 20.58], [-16.82, -8.6, 18.86], [-14.815, -7.402, 20.548], [-18.856, -5.051, 18.956], [-16.806, -3.91, 20.589], [-20.937, -1.542, 18.935], [-18.92, -0.388, 20.611], [-22.991, 1.972, 18.855], [-21.006, 3.186, 20.538], [-14.836, -5.073, 18.838], [-12.821, -3.93, 20.532], [-16.868, -1.529, 18.974], [-14.852, -0.331, 20.624], [-18.907, 1.982, 19.008], [-16.843, 3.217, 20.571], [-12.817, -1.507, 18.997], [-10.735, -0.294, 20.557], [-5.918, -11.543, 15.764], [-2.913, -5.756, 15.773], [-7.752, -9.028, 15.744], [0.002, 0.073, 15.744], [-4.786, -3.176, 15.714], [-9.599, -6.436, 15.731], [-6.691, -0.596, 15.704], [-11.465, -3.818, 15.739], [-8.556, 1.968, 15.769], [-13.285, -1.273, 15.813], [-10.384, 4.567, 15.772], [-8.607, -2.904, 15.727], [-5.663, 2.822, 15.743], [-10.445, -0.343, 15.694], [-6.778, -5.41, 15.82], [-11.552, -8.712, 15.769], [-12.287, 2.251, 15.721], [-13.381, -6.132, 15.752], [-1.93, -2.251, 15.754], [-3.076, -10.552, 15.73], [-3.808, 0.279, 15.747], [-4.946, -7.959, 15.756], [-4.44, -8.654, 12.84], [-1.479, -2.885, 12.84], [-6.29, -6.09, 12.84], [-14.801, -4.167, 12.84], [-3.33, -0.322, 12.84], [-8.14, -3.526, 12.84], [-5.18, 2.242, 12.84], [-9.99, -0.962, 12.84], [-11.101, -9.295, 12.84], [-11.841, 1.601, 12.84], [-12.951, -6.731, 12.84], [-7.123, -0.001, 12.839], [-8.233, -8.334, 12.839], [-8.973, 2.562, 12.839], [-5.273, -2.565, 12.839], [-10.084, -5.77, 12.839], [-10.824, 5.126, 12.839], [-11.934, -3.206, 12.839], [-4.533, -13.462, 12.839], [-13.784, -0.642, 12.839], [-6.383, -10.898, 12.839], [-3.422, -5.129, 12.839], [-2.958, -5.771, 9.902], [-12.21, 7.048, 9.902], [-4.809, -3.207, 9.902], [-13.32, -1.284, 9.902], [-5.919, -11.539, 9.902], [-6.659, -0.643, 9.902], [-7.769, -8.976, 9.902], [-8.509, 1.921, 9.902], [-9.62, -6.412, 9.902], [-10.36, 4.485, 9.902], [-11.47, -3.848, 9.902], [-5.642, 2.882, 9.901], [-6.752, -5.451, 9.901], [-11.563, -8.655, 9.901], [-3.792, 0.318, 9.901], [-8.602, -2.887, 9.901], [-13.413, -6.092, 9.901], [-10.453, -0.323, 9.901], [-15.263, -3.528, 9.901], [-12.303, 2.241, 9.901], [-4.902, -8.014, 9.901], [-1.941, -2.246, 9.901], [-1.477, -2.888, 7.001], [-14.799, -4.169, 7.001], [-3.328, -0.324, 7.001], [-11.839, 1.599, 7.001], [-4.438, -8.656, 7.001], [-5.178, 2.24, 7.001], [-6.288, -6.092, 7.001], [-11.099, -9.297, 7.001], [-8.138, -3.528, 7.001], [-12.949, -6.733, 7.001], [-9.988, -0.965, 7.001], [-8.231, -8.336, 7.0], [-5.271, -2.567, 7.0], [-10.082, -5.772, 7.0], [-6.381, -10.9, 7.0], [-7.121, -0.004, 7.0], [-11.932, -3.208, 7.0], [-8.971, 2.56, 7.0], [-13.782, -0.644, 7.0], [-10.822, 5.124, 7.0], [-3.42, -5.131, 7.0], [-4.531, -13.464, 7.0]]}, "structure_after_dft": {"cell_A": [[-12.212, 7.051, 0.0], [-4.071, -14.101, 0.0], [0.0, 0.0, 27.624]], "symbols": ["Sb", "Sb", "Sb", "Sb", "Sb", "Sb", "Sb", "Sb", "Sb", "Sb", "Sb", "Sb", "Sb", "Sb", "Sb", "Sb", "Sb", "Sb", "Sb", "Sb", "Sb", "Sb", "Sb", "Sb", "Sb", "Sb", "Sb", "Sb", "Sn", "Sn", "Sn", "Sn", "Sn", "Sn", "Sn", "Sn", "Sn", "Sn", "Sn", "Sn", "Sn", "Sn", "Sn", "Sn", "Sn", "Sn", "Sn", "Sn", "Sn", "Sn", "Sn", "Sn", "Sn", "Sn", "Sn", "Sn", "Sn", "Sn", "Sn", "Sn", "Sn", "Sn", "Sn", "Sn", "Sn", "Sn", "Sn", "Sn", "Sn", "Sn", "Sn", "Sn", "Sn", "Sn", "Sn", "Sn", "Sn", "Sn", "Sn", "Sn", "Sn", "Sn", "Sn", "Sn", "Sn", "Sn", "Sn", "Sn", "Sn", "Sn", "Sn", "Sn", "Sn", "Sn", "Sn", "Sn", "Sn", "Sn", "Sn", "Sn", "Sn", "Sn", "Sn", "Sn", "Sn", "Sn", "Sn", "Sn", "Sn", "Sn", "Sn", "Sn", "Sn", "Sn", "Sn", "Sn"], "positions_A": [[-25.001, -8.569, 18.927], [-22.926, -7.432, 20.55], [-27.004, -5.054, 18.9], [-24.991, -3.873, 20.578], [-18.882, -12.1, 19.001], [-16.794, -10.923, 20.574], [-20.908, -8.593, 18.875], [-18.863, -7.461, 20.541], [-22.949, -5.054, 18.951], [-20.936, -3.89, 20.62], [-24.987, -1.521, 18.949], [-22.989, -0.334, 20.615], [-16.817, -8.599, 18.895], [-14.822, -7.403, 20.585], [-18.897, -5.055, 18.983], [-16.838, -3.928, 20.607], [-20.945, -1.536, 18.996], [-18.916, -0.378, 20.636], [-22.97, 1.979, 18.914], [-20.983, 3.193, 20.578], [-14.838, -5.07, 18.896], [-12.817, -3.924, 20.561], [-16.868, -1.543, 19.022], [-14.826, -0.348, 20.621], [-18.899, 1.984, 19.038], [-16.842, 3.21, 20.6], [-12.783, -1.521, 19.012], [-10.723, -0.315, 20.591], [-5.949, -11.481, 15.764], [-2.954, -5.711, 15.792], [-7.806, -8.949, 15.781], [-0.028, 0.106, 15.75], [-4.838, -3.146, 15.732], [-9.666, -6.361, 15.76], [-6.706, -0.563, 15.722], [-11.518, -3.756, 15.763], [-8.561, 2.004, 15.782], [-13.334, -1.208, 15.792], [-10.41, 4.599, 15.766], [-8.578, -2.954, 15.752], [-5.61, 2.774, 15.755], [-10.417, -0.389, 15.72], [-6.751, -5.484, 15.795], [-11.525, -8.771, 15.789], [-12.256, 2.193, 15.753], [-13.348, -6.193, 15.769], [-1.907, -2.306, 15.777], [-3.011, -10.639, 15.766], [-3.76, 0.228, 15.757], [-4.911, -8.034, 15.785], [-4.44, -8.654, 12.837], [-1.479, -2.885, 12.837], [-6.29, -6.09, 12.837], [-14.801, -4.167, 12.837], [-3.33, -0.322, 12.837], [-8.14, -3.526, 12.837], [-5.18, 2.242, 12.837], [-9.99, -0.962, 12.837], [-11.101, -9.295, 12.837], [-11.841, 1.601, 12.837], [-12.951, -6.731, 12.837], [-7.123, -0.001, 12.836], [-8.233, -8.334, 12.836], [-8.973, 2.562, 12.836], [-5.273, -2.565, 12.836], [-10.084, -5.77, 12.836], [-10.824, 5.126, 12.836], [-11.934, -3.206, 12.836], [-4.533, -13.462, 12.836], [-13.784, -0.642, 12.836], [-6.383, -10.898, 12.836], [-3.422, -5.129, 12.836], [-2.958, -5.771, 9.872], [-12.21, 7.048, 9.872], [-4.809, -3.207, 9.872], [-13.32, -1.284, 9.872], [-5.919, -11.539, 9.872], [-6.659, -0.643, 9.872], [-7.769, -8.976, 9.872], [-8.509, 1.921, 9.872], [-9.62, -6.412, 9.872], [-10.36, 4.485, 9.872], [-11.47, -3.848, 9.872], [-5.642, 2.882, 9.872], [-6.752, -5.451, 9.872], [-11.563, -8.655, 9.872], [-3.792, 0.318, 9.872], [-8.602, -2.887, 9.872], [-13.413, -6.092, 9.872], [-10.453, -0.323, 9.872], [-15.263, -3.528, 9.872], [-12.303, 2.241, 9.872], [-4.902, -8.014, 9.872], [-1.941, -2.246, 9.872], [-1.477, -2.888, 6.974], [-14.799, -4.169, 6.974], [-3.328, -0.324, 6.974], [-11.839, 1.599, 6.974], [-4.438, -8.656, 6.974], [-5.178, 2.24, 6.974], [-6.288, -6.092, 6.974], [-11.099, -9.297, 6.974], [-8.138, -3.528, 6.974], [-12.949, -6.733, 6.974], [-9.988, -0.965, 6.974], [-8.231, -8.336, 6.973], [-5.271, -2.567, 6.973], [-10.082, -5.772, 6.973], [-6.381, -10.9, 6.973], [-7.121, -0.004, 6.973], [-11.932, -3.208, 6.973], [-8.971, 2.56, 6.973], [-13.782, -0.644, 6.973], [-10.822, 5.124, 6.973], [-3.42, -5.131, 6.973], [-4.531, -13.464, 6.973]]}}, {"contact_thickness": "5 planes", "contact_strains": [0.0121, -0.0262], "area_A2": 200.9, "weight": 0.5, "values": {"electron_barrier_eV": 0.639, "hole_barrier_eV": 0.831, "work_function_of_slab_underside_eV": 4.253, "vacuum_level_change_on_adding_sheet_eV": -0.142, "rigid_work_of_separation_J_per_m2": 0.463, "spacing_between_outer_planes_A": 2.981}, "largest_force_eV_per_A": 0.014, "structure_from_learned_potential": {"cell_A": [[-12.212, 7.051, 0.0], [-4.071, -14.101, 0.0], [0.0, 0.0, 30.596]], "symbols": ["Sb", "Sb", "Sb", "Sb", "Sb", "Sb", "Sb", "Sb", "Sb", "Sb", "Sb", "Sb", "Sb", "Sb", "Sb", "Sb", "Sb", "Sb", "Sb", "Sb", "Sb", "Sb", "Sb", "Sb", "Sb", "Sb", "Sb", "Sb", "Sn", "Sn", "Sn", "Sn", "Sn", "Sn", "Sn", "Sn", "Sn", "Sn", "Sn", "Sn", "Sn", "Sn", "Sn", "Sn", "Sn", "Sn", "Sn", "Sn", "Sn", "Sn", "Sn", "Sn", "Sn", "Sn", "Sn", "Sn", "Sn", "Sn", "Sn", "Sn", "Sn", "Sn", "Sn", "Sn", "Sn", "Sn", "Sn", "Sn", "Sn", "Sn", "Sn", "Sn", "Sn", "Sn", "Sn", "Sn", "Sn", "Sn", "Sn", "Sn", "Sn", "Sn", "Sn", "Sn", "Sn", "Sn", "Sn", "Sn", "Sn", "Sn", "Sn", "Sn", "Sn", "Sn", "Sn", "Sn", "Sn", "Sn", "Sn", "Sn", "Sn", "Sn", "Sn", "Sn", "Sn", "Sn", "Sn", "Sn", "Sn", "Sn", "Sn", "Sn", "Sn", "Sn", "Sn", "Sn", "Sn", "Sn", "Sn", "Sn", "Sn", "Sn", "Sn", "Sn", "Sn", "Sn", "Sn", "Sn", "Sn", "Sn", "Sn", "Sn", "Sn", "Sn", "Sn", "Sn", "Sn", "Sn"], "positions_A": [[-22.315, -7.819, 21.946], [-20.215, -6.615, 23.492], [-24.297, -4.329, 21.911], [-22.209, -3.136, 23.489], [-16.18, -11.397, 21.951], [-14.117, -10.165, 23.522], [-18.217, -7.832, 21.814], [-16.123, -6.711, 23.445], [-20.202, -4.301, 21.78], [-18.187, -3.154, 23.506], [-22.24, -0.817, 21.778], [-20.242, 0.38, 23.472], [-14.092, -7.873, 21.765], [-12.06, -6.737, 23.471], [-16.119, -4.301, 21.874], [-14.113, -3.154, 23.576], [-18.173, -0.799, 21.864], [-16.184, 0.399, 23.54], [-20.258, 2.731, 21.797], [-18.236, 3.867, 23.488], [-12.065, -4.313, 21.931], [-10.016, -3.171, 23.56], [-14.134, -0.814, 21.917], [-12.125, 0.357, 23.588], [-16.194, 2.71, 21.814], [-14.196, 3.927, 23.481], [-10.079, -0.789, 21.95], [-8.053, 0.405, 23.596], [-5.971, -11.489, 18.71], [-2.94, -5.784, 18.676], [-7.811, -8.884, 18.719], [-0.039, 0.05, 18.649], [-4.812, -3.17, 18.685], [-9.633, -6.321, 18.692], [-6.621, -0.619, 18.755], [-11.48, -3.845, 18.733], [-8.47, 1.961, 18.721], [-13.302, -1.32, 18.699], [-10.35, 4.541, 18.663], [-8.636, -2.842, 18.669], [-5.613, 2.869, 18.676], [-10.492, -0.257, 18.705], [-6.731, -5.479, 18.692], [-11.546, -8.673, 18.7], [-12.32, 2.284, 18.754], [-13.437, -6.125, 18.688], [-1.944, -2.276, 18.66], [-3.086, -10.612, 18.698], [-3.766, 0.281, 18.637], [-4.912, -8.049, 18.72], [-4.44, -8.654, 15.783], [-1.479, -2.885, 15.783], [-6.29, -6.09, 15.783], [-14.801, -4.167, 15.783], [-3.33, -0.322, 15.783], [-8.14, -3.526, 15.783], [-5.18, 2.242, 15.783], [-9.99, -0.962, 15.783], [-11.101, -9.295, 15.783], [-11.841, 1.601, 15.783], [-12.951, -6.731, 15.783], [-7.123, -0.001, 15.783], [-8.233, -8.334, 15.783], [-8.973, 2.562, 15.783], [-5.273, -2.565, 15.783], [-10.084, -5.77, 15.783], [-10.824, 5.126, 15.783], [-11.934, -3.206, 15.783], [-4.533, -13.462, 15.783], [-13.784, -0.642, 15.783], [-6.383, -10.898, 15.783], [-3.422, -5.129, 15.783], [-2.958, -5.771, 12.847], [-12.21, 7.048, 12.847], [-4.809, -3.207, 12.847], [-13.32, -1.284, 12.847], [-5.919, -11.539, 12.847], [-6.659, -0.643, 12.847], [-7.769, -8.976, 12.847], [-8.509, 1.921, 12.847], [-9.62, -6.412, 12.847], [-10.36, 4.485, 12.847], [-11.47, -3.848, 12.847], [-5.642, 2.882, 12.846], [-6.752, -5.451, 12.846], [-11.563, -8.655, 12.846], [-3.792, 0.318, 12.846], [-8.602, -2.887, 12.846], [-13.413, -6.092, 12.846], [-10.453, -0.323, 12.846], [-15.263, -3.528, 12.846], [-12.303, 2.241, 12.846], [-4.902, -8.014, 12.846], [-1.941, -2.246, 12.846], [-1.477, -2.888, 9.903], [-14.799, -4.169, 9.903], [-3.328, -0.324, 9.903], [-11.839, 1.599, 9.903], [-4.438, -8.656, 9.903], [-5.178, 2.24, 9.903], [-6.288, -6.092, 9.903], [-11.099, -9.297, 9.903], [-8.138, -3.528, 9.903], [-12.949, -6.733, 9.903], [-9.988, -0.965, 9.903], [-8.231, -8.336, 9.902], [-5.271, -2.567, 9.902], [-10.082, -5.772, 9.902], [-6.381, -10.9, 9.902], [-7.121, -0.004, 9.902], [-11.932, -3.208, 9.902], [-8.971, 2.56, 9.902], [-13.782, -0.644, 9.902], [-10.822, 5.124, 9.902], [-3.42, -5.131, 9.902], [-4.531, -13.464, 9.902], [-12.208, 7.046, 7.001], [-13.318, -1.286, 7.001], [-5.917, -11.542, 7.001], [-10.358, 4.482, 7.001], [-2.956, -5.773, 7.001], [-7.767, -8.978, 7.001], [-4.807, -3.209, 7.001], [-9.618, -6.414, 7.001], [-6.657, -0.645, 7.001], [-11.468, -3.85, 7.001], [-8.507, 1.919, 7.001], [-6.75, -5.453, 7.0], [-3.79, 0.316, 7.0], [-8.6, -2.889, 7.0], [-4.9, -8.017, 7.0], [-5.64, 2.88, 7.0], [-10.451, -0.325, 7.0], [-11.561, -8.658, 7.0], [-12.301, 2.239, 7.0], [-13.411, -6.094, 7.0], [-1.939, -2.248, 7.0], [-15.261, -3.53, 7.0]]}, "structure_after_dft": {"cell_A": [[-12.212, 7.051, 0.0], [-4.071, -14.101, 0.0], [0.0, 0.0, 30.596]], "symbols": ["Sb", "Sb", "Sb", "Sb", "Sb", "Sb", "Sb", "Sb", "Sb", "Sb", "Sb", "Sb", "Sb", "Sb", "Sb", "Sb", "Sb", "Sb", "Sb", "Sb", "Sb", "Sb", "Sb", "Sb", "Sb", "Sb", "Sb", "Sb", "Sn", "Sn", "Sn", "Sn", "Sn", "Sn", "Sn", "Sn", "Sn", "Sn", "Sn", "Sn", "Sn", "Sn", "Sn", "Sn", "Sn", "Sn", "Sn", "Sn", "Sn", "Sn", "Sn", "Sn", "Sn", "Sn", "Sn", "Sn", "Sn", "Sn", "Sn", "Sn", "Sn", "Sn", "Sn", "Sn", "Sn", "Sn", "Sn", "Sn", "Sn", "Sn", "Sn", "Sn", "Sn", "Sn", "Sn", "Sn", "Sn", "Sn", "Sn", "Sn", "Sn", "Sn", "Sn", "Sn", "Sn", "Sn", "Sn", "Sn", "Sn", "Sn", "Sn", "Sn", "Sn", "Sn", "Sn", "Sn", "Sn", "Sn", "Sn", "Sn", "Sn", "Sn", "Sn", "Sn", "Sn", "Sn", "Sn", "Sn", "Sn", "Sn", "Sn", "Sn", "Sn", "Sn", "Sn", "Sn", "Sn", "Sn", "Sn", "Sn", "Sn", "Sn", "Sn", "Sn", "Sn", "Sn", "Sn", "Sn", "Sn", "Sn", "Sn", "Sn", "Sn", "Sn", "Sn", "Sn", "Sn", "Sn"], "positions_A": [[-22.282, -7.856, 21.788], [-20.195, -6.601, 23.292], [-24.272, -4.326, 21.776], [-22.173, -3.115, 23.325], [-16.163, -11.385, 21.827], [-14.086, -10.152, 23.367], [-18.212, -7.838, 21.609], [-16.124, -6.725, 23.246], [-20.199, -4.29, 21.592], [-18.218, -3.122, 23.34], [-22.24, -0.815, 21.591], [-20.27, 0.362, 23.338], [-14.088, -7.875, 21.578], [-12.055, -6.777, 23.3], [-16.166, -4.305, 21.713], [-14.146, -3.17, 23.393], [-18.216, -0.787, 21.686], [-16.238, 0.411, 23.368], [-20.254, 2.7, 21.633], [-18.251, 3.833, 23.328], [-12.098, -4.346, 21.778], [-10.026, -3.232, 23.392], [-14.149, -0.796, 21.804], [-12.126, 0.369, 23.445], [-16.198, 2.708, 21.628], [-14.218, 3.936, 23.296], [-10.066, -0.811, 21.861], [-8.0, 0.396, 23.427], [-6.006, -11.435, 18.754], [-3.016, -5.68, 18.732], [-7.843, -8.843, 18.738], [-0.077, 0.135, 18.668], [-4.858, -3.07, 18.734], [-9.654, -6.277, 18.72], [-6.692, -0.518, 18.736], [-11.525, -3.77, 18.722], [-8.571, 2.042, 18.727], [-13.375, -1.212, 18.724], [-10.434, 4.611, 18.696], [-8.531, -2.979, 18.734], [-5.586, 2.778, 18.705], [-10.409, -0.408, 18.738], [-6.652, -5.582, 18.766], [-11.501, -8.766, 18.753], [-12.261, 2.179, 18.735], [-13.364, -6.214, 18.739], [-1.875, -2.341, 18.684], [-2.995, -10.712, 18.704], [-3.732, 0.205, 18.662], [-4.83, -8.158, 18.737], [-4.44, -8.654, 15.776], [-1.479, -2.885, 15.776], [-6.29, -6.09, 15.776], [-14.801, -4.167, 15.776], [-3.33, -0.322, 15.776], [-8.14, -3.526, 15.776], [-5.18, 2.242, 15.776], [-9.99, -0.962, 15.776], [-11.101, -9.295, 15.776], [-11.841, 1.601, 15.776], [-12.951, -6.731, 15.776], [-7.123, -0.001, 15.776], [-8.233, -8.334, 15.776], [-8.973, 2.562, 15.776], [-5.273, -2.565, 15.776], [-10.084, -5.77, 15.776], [-10.824, 5.126, 15.776], [-11.934, -3.206, 15.776], [-4.533, -13.462, 15.776], [-13.784, -0.642, 15.776], [-6.383, -10.898, 15.776], [-3.422, -5.129, 15.776], [-2.958, -5.771, 12.892], [-12.21, 7.048, 12.892], [-4.809, -3.207, 12.892], [-13.32, -1.284, 12.892], [-5.919, -11.539, 12.892], [-6.659, -0.643, 12.892], [-7.769, -8.976, 12.892], [-8.509, 1.921, 12.892], [-9.62, -6.412, 12.892], [-10.36, 4.485, 12.892], [-11.47, -3.848, 12.892], [-5.642, 2.882, 12.891], [-6.752, -5.451, 12.891], [-11.563, -8.655, 12.891], [-3.792, 0.318, 12.891], [-8.602, -2.887, 12.891], [-13.413, -6.092, 12.891], [-10.453, -0.323, 12.891], [-15.263, -3.528, 12.891], [-12.303, 2.241, 12.891], [-4.902, -8.014, 12.891], [-1.941, -2.246, 12.891], [-1.477, -2.888, 9.963], [-14.799, -4.169, 9.963], [-3.328, -0.324, 9.963], [-11.839, 1.599, 9.963], [-4.438, -8.656, 9.963], [-5.178, 2.24, 9.963], [-6.288, -6.092, 9.963], [-11.099, -9.297, 9.963], [-8.138, -3.528, 9.963], [-12.949, -6.733, 9.963], [-9.988, -0.965, 9.963], [-8.231, -8.336, 9.963], [-5.271, -2.567, 9.963], [-10.082, -5.772, 9.963], [-6.381, -10.9, 9.963], [-7.121, -0.004, 9.963], [-11.932, -3.208, 9.963], [-8.971, 2.56, 9.963], [-13.782, -0.644, 9.963], [-10.822, 5.124, 9.963], [-3.42, -5.131, 9.963], [-4.531, -13.464, 9.963], [-12.208, 7.046, 7.084], [-13.318, -1.286, 7.084], [-5.917, -11.542, 7.084], [-10.358, 4.482, 7.084], [-2.956, -5.773, 7.084], [-7.767, -8.978, 7.084], [-4.807, -3.209, 7.084], [-9.618, -6.414, 7.084], [-6.657, -0.645, 7.084], [-11.468, -3.85, 7.084], [-8.507, 1.919, 7.084], [-6.75, -5.453, 7.083], [-3.79, 0.316, 7.083], [-8.6, -2.889, 7.083], [-4.9, -8.017, 7.083], [-5.64, 2.88, 7.083], [-10.451, -0.325, 7.083], [-11.561, -8.658, 7.083], [-12.301, 2.239, 7.083], [-13.411, -6.094, 7.083], [-1.939, -2.248, 7.083], [-15.261, -3.53, 7.083]]}}], "run_times": ["starting structure from the learned potential PET-MAD, 2 runs (116 to 138 atoms): 41 to 69 s each on 16 vCPUs (AMD EPYC).", "r²SCAN+rVV10 relaxation in our DFT code, 2 runs (116 to 138 atoms): 595 to 1,007 s each on 60 vCPUs (AMD EPYC).", "r²SCAN+rVV10 single point in our DFT code, 2 runs (116 to 138 atoms): 237 to 324 s each on 60 vCPUs (AMD EPYC).", "r²SCAN+rVV10 single points on the whole and its two parts in our DFT code (116 atoms): 171 s on 60 vCPUs (AMD EPYC).", "r²SCAN+rVV10 single points on the whole and its two parts in our DFT code (138 atoms): 381 s on 60 vCPUs (AMD EPYC).", "single point in r²SCAN+rVV10, in our DFT code (88 atoms): 63 s on 16 vCPUs (AMD EPYC).", "single point in r²SCAN+rVV10, in our DFT code (110 atoms): 64 s on 32 vCPUs (AMD EPYC)."]}